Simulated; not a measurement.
{"formula": "Ra2NpO2(PO4)2", "space_group": "C2/m", "property": "refractive index and optical absorption", "method": {"name": "r²SCAN by independent particles, moved to HSE06's gap, without excitons, local fields, phonons or spin–orbit coupling", "program": "dft", "known_error": "We have no test on magnets, and in our tests on 54 other crystals with direct gaps over 1.2 eV, it missed the refractive index measured below the gap by 3% on average."}, "notes": ["Spin–orbit coupling, which is left out, splits a partly filled f shell, and may change the gap and this spectrum markedly.", "The onsets share the error of HSE06's gap. We have no test on such magnets, and in our tests on four magnetic dioxides of actinides HSE06 missed the measured gap by 0.3 eV on average.", "Coordinates of k are in the reciprocal axes of the conventional cell.", "The remaining notes are on the crystal's structure and ground state.", "Nearly all the compounds of Ra from which the hull is built are copies of like elements' compounds, so a missing competing phase is likelier than usual.", "A partly filled 5f shell has several states in r²SCAN, and a calculation can end in one that is up to 0.1 eV per atom above the lowest, with another gap and another ranking of the magnetic orders.", "The ground state's moments on neptunium are the spins alone, without the orbital moments that spin–orbit coupling brings. The real moments on neptunium, and their order, may be quite different, or they may vanish.", "r²SCAN puts the filled 5f levels of neptunium too high and the empty ones too low, so the real gap may be much wider than r²SCAN's, as it was by 1.5 to 2 eV in our tests of three dioxides.", "With spin–orbit coupling a gap in r²SCAN is usually too narrow, so it needn't be nearer the real one than the gap without.", "r²SCAN can choose the wrong magnetic order, or give one to a crystal that really has none."], "caution": "Some of these results are doubtful; see the notes after them.", "values": {"refractive_index_at_long_wavelengths": 1.71, "electronic_permittivity": 2.93, "refractive_index_at_589_nm": 1.73, "refractive_index_at_589_nm_by_polarisation": {"along b": 1.71, "nearly perpendicular to the bc plane": 1.72, "at 3° from c": 1.77}, "birefringence_at_long_wavelengths": 0.066, "birefringence_at_589_nm": 0.059, "abbe_number": 43, "onset_of_direct_absorption_at_1_per_μm_eV": 4.41, "onset_above_band_gap_eV": 0.72, "onset_of_direct_absorption_at_10_per_μm_eV": 4.69, "direct_absorption_at_589_nm_per_μm": 0, "efficiency_of_an_ideal_solar_cell_0.5_μm_thick_by_direct_absorption_percent": 0.0}, "structure": {"cell": {"a": 12.837, "b": 5.483, "c": 7.206, "beta": 102.46}, "sites": [["Ra", "4i", 0.3367, 0, 0.2925], ["Np", "2a", 0, 0, 0], ["P", "4i", 0.3565, 0, 0.7781], ["O", "4i", 0.0324, 0, 0.7731], ["O", "4i", 0.2482, 0, 0.6415], ["O", "4i", 0.448, 0, 0.6761], ["O", "8j", 0.1358, 0.2744, 0.0853]], "relaxed_in": "r²SCAN", "starting_structure": "a guess, made by putting other elements into another crystal's structure, with its cell estimated from like compounds, by learned potentials and a fit to DFT's volumes"}, "ground_state": {"method": "r²SCAN", "program": "dft", "energy_above_hull_meV_per_atom": 0, "magnetic_order": "ferromagnetic", "kind_of_order_is_decided_in_this_method": false}, "notes_on_the_results": {"notes": ["Every transition is moved up by 2.18 eV, which makes the least direct gap 3.68 eV, as in HSE06. That is also its band gap.", "The transition across r²SCAN's least direct gap, at the zone-boundary point k = (0.5, 0.5, 0), is forbidden or nearly so: its Kane energy 2|p|²/m is under 0.01 eV. No transition at that point up to 3.0 eV higher has a mean Kane energy of 1 eV.", "Direct absorption that is under 1 per μm, but can still matter in a thick piece, begins at the least direct gap of 3.68 eV.", "Some polarisation reaches 1 per μm at 4.39 eV, and at 4.84 eV all of them do, a spread of 0.45 eV. The first polarisation lies at 41° from c and the last at 30° from c, 71° apart.", "Up to 11 eV, the mean ε₂, smoothed by 0.1 eV, has 5 peaks, of which the lowest in energy and the most prominent are 1.1 at 5.2 eV, 0.88 at 6.5 eV, 1.1 at 8.3 eV and 1.6 at 10.0 eV.", "The shift exceeds the gap that it corrects, so the strength of the absorption near the edge is uncertain. Where that absorption is strong, the index is uncertain too, even at long wavelengths. In a magnet one shift for all transitions is crude, and those within an ion's own shell, which colour many such crystals, are missing. With Np, spin–orbit coupling could lower the edge by anything from almost nothing to about 1.2 eV, and no value from this spectrum is corrected for that. If p, d or f levels of Np form a band edge, spin–orbit coupling mixes them, which can brighten a weak or forbidden transition, though not one that parity forbids, and can shrink the spread between polarisations. r²SCAN misplaces the f levels of Np, so the transitions from or to them are unreliable.", "The remaining notes are on the crystal's structure and ground state.", "The magnetic order is undecided, since the lowest states are too close to rank with confidence.", "The gap depends on the order: in r²SCAN and on the same k-points, another state, with opposed spins and no net moment, has a gap that is 0.06 eV wider."]}, "run_times": {"this_property": ["HSE06 single point with band energies, 2 runs (15 atoms, 36 k-points, bands at 5 k-points, spin-polarised): 6.4 to 9.2 min each on 32 vCPUs (Intel Xeon).", "PBEsol+U single point, 2 runs (15 atoms, 15 k-points, spin-polarised): 9 to 11 s each on 4 vCPUs (Intel Xeon).", "PBEsol+U search for the lowest filling of the orbitals (15 atoms, 15 k-points, spin-polarised, light settings): 26 s on 4 vCPUs (Intel Xeon).", "r²SCAN single point with independent-particle optics, 2 runs (15 atoms, 240 k-points, spin-polarised): 74 s (1 k-point for the optics, 45 empty bands) and 12 min (73 empty bands, k·p interpolation between the k-points) on 16 vCPUs (Intel Xeon).", "Together these used 12 vCPU-hours."]}}